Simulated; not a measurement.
{"formula": "BaMg2Se3", "space_group": "Immm", "property": "band gap", "method": {"name": "HSE06, without phonons or spin–orbit coupling, but for the values that name the coupling", "program": "dft", "known_error": "In our tests on 150 semiconductors to which it gave 1 to 4 eV, HSE06 missed the measured gap by 0.3 eV on average, and was up to about 1 eV too narrow in ionic ones."}, "notes": ["Coordinates of k are in the reciprocal axes of the conventional cell."], "values": {"band_gap_eV": 2.43, "gap_type": "indirect", "valence_top_at": "Γ", "conduction_bottom_at": "zone-boundary point k = (0, 0, 1)", "least_direct_gap_eV": 2.78, "least_direct_gap_at": "zone-boundary point k = (0, 0, 1)", "band_gap_with_spin_orbit_eV": 2.39}, "structure": {"cell": {"a": 4.222, "b": 5.46, "c": 13.593}, "sites": [["Ba", "2a", 0, 0, 0], ["Mg", "4i", 0, 0, 0.31], ["Se", "2c", 0.5, 0.5, 0], ["Se", "4j", 0.5, 0, 0.1963]], "relaxed_in": "r²SCAN+rVV10", "starting_structure": "a calculated one from the Alexandria database"}, "ground_state": {"method": "r²SCAN+rVV10", "program": "dft", "energy_above_hull_meV_per_atom": 34, "band_gap_eV": 1.97, "magnetic_order": "none"}, "notes_on_the_results": {"notes": ["The gap with spin–orbit coupling is HSE06's, less the 0.04 eV that the coupling takes from the gap in r²SCAN on this structure."]}, "run_times": {"this_property": ["HSE06 single point with band energies (6 atoms, 72 k-points, bands at 3 k-points): 13 s on 16 vCPUs (AMD EPYC).", "r²SCAN single point, 2 runs (6 atoms): 9 s (72 k-points) and 12 s (240 k-points) on 4 vCPUs (AMD EPYC).", "r²SCAN single point with band energies, 2 runs (6 atoms, 72 k-points): 6 s (bands at 8 k-points) and 18 s (bands at 78 k-points) on 4 vCPUs (AMD EPYC).", "r²SCAN+SOC single point with band energies (6 atoms, 72 k-points, with a search for the band edges over many further k-points): 8 s on 16 vCPUs (AMD EPYC).", "Together these used 8.6 vCPU-minutes.", "Of these, the runs added for a study of the band edges with spin–orbit coupling (methods run: r²SCAN, r²SCAN+SOC) used 5.1 vCPU-minutes.", "A calculation may also rest on runs that weren't added for it."]}}